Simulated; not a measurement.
{"formula": "Fr2AsOF5", "space_group": "I4mm", "property": "spin–orbit splittings at the band edges", "method": {"name": "r²SCAN with spin–orbit coupling", "program": "dft", "known_error": "In our tests on 11 semiconductors with no atom heavier than tellurium, r²SCAN's split-off energies were typically 5% under the measured ones (in Carrier and Wei, arXiv:cond-mat/0403409), while its gaps are usually too narrow, and its spin splittings have had only one test against measurement (Sakano et al., arXiv:1205.3005)."}, "notes": ["The bands, and so the gap, were made self-consistent with spin–orbit coupling, with no atom moved.", "Coordinates of k are in the reciprocal axes of the conventional cell.", "The remaining notes are on the crystal's structure and ground state.", "Nearly all the compounds of Fr from which the hull is built are copies of like elements' compounds, so a missing competing phase is likelier than usual.", "The gap of a halide in r²SCAN is typically 25 to 35% too narrow, by our tests."], "values": {"r²SCAN_gap_without_the_coupling_eV": 4.0, "r²SCAN_gap_with_the_coupling_eV": 3.95, "valence_top_at": "near k = (0.01, 0.01, 1)", "conduction_bottom_at": "Γ", "valence_spin_splitting_meV": 2, "valence_spin_splitting_coefficient_α_eV_Å": 0.07, "conduction_spin_splitting_meV": 0, "conduction_spin_splitting_coefficient_α_eV_Å": "under 0.05"}, "structure": {"cell": {"a": 6.388, "c": 9.645}, "sites": [["Fr", "4b", 0, 0.5, 0], ["As", "2a", 0, 0, 0.2357], ["O", "2a", 0, 0, 0.0638], ["F", "2a", 0, 0, 0.4241], ["F", "8c", 0.1987, 0.1987, 0.2577]], "relaxed_in": "r²SCAN", "starting_structure": "a guess, made by putting other elements into another crystal's structure, with its cell estimated from like compounds, by learned potentials and a fit to DFT's volumes"}, "ground_state": {"method": "r²SCAN", "program": "dft", "energy_above_hull_meV_per_atom": 0, "magnetic_order": "none"}, "notes_on_the_results": {"notes": ["Without the coupling, neither edge is a threefold level that lies clear of the other bands, so no split-off energy is given.", "Spins at the valence edge: the band's two branches lie 2.0 meV apart. The edge lies 0.014 Å⁻¹ from the zone-boundary point k = (0, 0, 1), where time reversal makes them meet, and under 1 meV higher than the band there. Near that point they part by 2αk, with a linear coefficient α of 0.07 eV Å across [0 0 1] and next to nothing along it. The two branches carry next to no spin.", "Spins at the conduction edge: the band's two branches lie within 1 meV of each other. Near Γ they have no splitting that is linear in k, or one with a coefficient under 0.05 eV Å. The fit gives about 0.008, which is too small to be resolved here."]}, "run_times": {"this_property": ["r²SCAN+SOC single point with band energies (9 atoms, 75 k-points, with a search for the band edges over many further k-points): 41 s on 16 vCPUs (AMD EPYC)."]}}